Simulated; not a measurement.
{"formula": "MnAl2SeS3", "space_group": "P1", "property": "magnetic ordering temperature, exchange couplings and magnons", "method": {"name": "r²SCAN fit to collinear orders' energies, with a classical Monte Carlo", "program": "The DFT code and UppASD 6.0.2", "known_error": "On insulators in our tests, it came within a quarter of the measured ordering temperature for 8 of 17, and was mostly too high."}, "notes": ["The couplings are from the energies of collinear orders, with the relaxed crystal held. 26 runs were made, in cells of up to 28 atoms. The k-meshes have 16 to 36 points.", "The magnons are from linear spin-wave theory without anisotropy.", "The Curie–Weiss temperature is much rougher than an ordering temperature, and can have the wrong sign where couplings compete.", "A coupling's neighbours are the number of such pairs that an atom of its first site has, on average.", "With the same couplings, quantum spins S would have mean-field and Curie–Weiss temperatures (S + 1)/S times as large as these classical ones.", "For Cr, Mn, Fe and Ni, r²SCAN's couplings are about 1.2 to 2.2 times too strong (judging by Alaei et al., arXiv:2504.15764). Classical spins order too low, which partly hides that in the temperature.", "The remaining notes are on the crystal's structure and ground state.", "r²SCAN can choose the wrong magnetic order, or give one to a crystal that really has none."], "caution": "Some of these results are doubtful; see the notes after them.", "values": {"neel_temperature_K": 9.5, "mean_field_temperature_K": 14, "curie_weiss_temperature_K": -25, "model_keeps_the_order": true, "magnon_bandwidth_meV": 2.0, "fastest_magnon_speed_km_per_s": 1.5, "slowest_magnon_speed_km_per_s": 0.41, "mean_spins_with_what_they_induce_μB": {"Mn": 5.0}, "chief_couplings": [{"pair": "Mn–Mn", "distance_Å": 5.49, "neighbours": 2, "spins": "opposed", "J_meV": -0.38}, {"pair": "Mn–Mn", "distance_Å": 5.56, "neighbours": 2, "spins": "parallel", "J_meV": -0.37}, {"pair": "Mn–Mn", "distance_Å": 6.44, "neighbours": 2, "spins": "parallel", "J_meV": -0.13}, {"pair": "Mn–Mn", "distance_Å": 6.49, "neighbours": 2, "spins": "opposed", "J_meV": -0.55}, {"pair": "Mn–Mn", "distance_Å": 6.52, "neighbours": 4, "spins": "half opposed", "J_meV": -0.25}, {"pair": "Mn–Mn", "distance_Å": 7.78, "neighbours": 2, "spins": "opposed", "J_meV": -0.62}, {"pair": "Mn–Mn", "distance_Å": 7.86, "neighbours": 2, "spins": "opposed", "J_meV": -0.71}]}, "structure": {"cell": {"a": 5.494, "b": 5.559, "c": 6.439, "alpha": 114.6, "beta": 114.72, "gamma": 90.59}, "sites": [["Mn", "1a", 0, 0, 0], ["Al", "1a", 0.2317, 0.7437, 0.4864], ["Al", "1a", 0.4859, 0.5074, 0.9936], ["Se", "1a", 0.5993, 0.1332, 0.7198], ["S", "1a", 0.1279, 0.6185, 0.7367], ["S", "1a", 0.3711, 0.4015, 0.2495], ["S", "1a", 0.8603, 0.8577, 0.2496]], "relaxed_in": "r²SCAN", "starting_structure": "a calculated one from the Open Quantum Materials Database"}, "ground_state": {"method": "r²SCAN", "program": "dft", "energy_above_hull_meV_per_atom": 4, "magnetic_order": "antiferromagnetic"}, "notes_on_the_results": {"notes": ["They are fitted to E = −Σ J e·e over pairs of unit vectors, so a positive J favours parallel spins. There are 8 couplings, out to 7.9 Å, which take in those of longer bonds. The fit misses the energies by 0.06 meV per spin, where those energies span 5.1 meV per spin. So large a misfit could hide weak couplings that matter, so the results are rough.", "All of one atom's couplings add up to: Mn +3.51 meV. In such a sum each counts as positive where it favours this order. In the model, parallel spins lie 5.0 meV per spin above this order, with the structure held.", "In the model this order is stable against every small turn, so no spiral, canting or other order lies lower.", "The remaining notes are on the crystal's structure and ground state.", "Without a U, the gap in r²SCAN of a compound with moments on an open d shell can be several times too narrow."]}, "run_times": {"this_property": ["r²SCAN single point, 10 runs (14 atoms, 32 k-points, spin-polarised): 21 to 33 s each on 4 vCPUs (AMD EPYC), summing to 4.6 min.", "r²SCAN single point, 16 runs (spin-polarised): from 9 s (14 atoms, 36 k-points) to 27 s (28 atoms, 18 k-points) on 16 vCPUs, summing to 4.0 min.", "UppASD, classical Heisenberg Monte Carlo temperature scan with the model's ground state and spin waves (2 spins and 16 couplings per cell, supercells of some thousands of spins): 21 s on 16 vCPUs (AMD EPYC).", "Together these used 88 vCPU-minutes."]}}